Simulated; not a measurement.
{"formula": "NiPdSi2", "space_group": "Pmc2_1", "property": "surface energy and work function", "of": {"face": "(0 0 1)", "terminations": ["half a plane of Si, with NiPd at 0.98 Å beneath it as cut", "half a plane of Si, with Si at 0.78 Å and NiPd at 1.71 Å beneath it as cut"]}, "method": {"name": "r²SCAN on a slab", "program": "dft", "known_error": "In our r²SCAN tests, work functions were 0.2 eV too low on average and up to 0.7 (37 faces of 16 crystals), and five elements' mean surface energies within 21% of measurement; compounds' are untested."}, "notes": ["The slab has no spin, so any moment that Ni would take up at the face is left out.", "The surface stress is rough: in our test on one face of a metal, it went from 0.8 to 1.9 N/m with the mesh and the thickness.", "The cut leaves half of one plane on each side, and a face that ends in a whole plane can have very different values.", "The cut breaks 15.1 Ni–Si (2.30 to 2.45 Å), 15.1 Pd–Si (2.40 to 2.62 Å), 5.0 Ni–Ni (2.76 Å) and 5.0 Pd–Pd (2.80 Å) bonds per nm², for the two new faces together.", "The slab's two sides differ, so its energy and stress are their means, and any pair of numbers is in the order of the terminations.", "The slab is bare and stoichiometric. A learned potential (PET-OMat) chose its cut and starting positions, from which r²SCAN relaxed it, with its middle held. A reconstruction may have been missed, and no other thickness was tried."], "values": {"mean_surface_energy_J_per_m2": 1.87, "work_function_eV": [4.82, 4.7], "mean_tensile_surface_stress_averaged_over_directions_N_per_m": 2.2, "outer_atoms_move_out_from_slab_middle_A": [{"Si": -0.28}, {"Si": -0.23}]}, "structure": {"cell": {"a": 3.366, "b": 5.888, "c": 5.375}, "sites": [["Ni", "2a", 0, 0.0548, 0], ["Pd", "2b", 0.5, 0.4339, 0.0076], ["Si", "2a", 0, 0.3046, 0.3309], ["Si", "2b", 0.5, 0.1519, 0.6854]], "relaxed_in": "r²SCAN", "starting_structure": "a calculated one from the Materials Project", "slab": {"atoms": 48, "thickness_A": 16.1, "surface_cell": {"a": 5.89, "b": 6.73, "gamma": 90.0}}}, "ground_state": {"method": "r²SCAN", "program": "dft", "energy_above_hull_meV_per_atom": 29, "magnetic_order": "none"}, "notes_on_the_results": {"notes": ["Another cut of this face gives 1.93 J/m², as the mean of its two sides."]}, "run_times": {"this_property": ["The learned potential PET-OMat, first guess at the structure, which DFT may not use (8 atoms): 10 s on 4 vCPUs (AMD EPYC).", "The learned potential PET-OMat, screening and relaxations of candidate slabs, 3 runs (at most 112 atoms): from 55 s (1 face) to 3.7 min (14 faces) on 16 vCPUs, summing to 5.7 min.", "r²SCAN relaxation in a fixed cell, 4 runs (cell with vacuum): from 36 s (24 atoms, 77 k-points, 4 steps) to 97 s (48 atoms, 42 k-points, 6 steps) on 16 vCPUs (AMD EPYC), summing to 4.0 min.", "r²SCAN single point, 7 runs: from 26 s (8 atoms, 2,244 k-points) to 1.9 min (48 atoms, 90 k-points, cell with vacuum) on 16 vCPUs (AMD EPYC), summing to 6.1 min.", "r²SCAN single point (8 atoms, 2,024 k-points): 93 s on 4 vCPUs (Intel Xeon 6975P-C).", "Together these used 4.3 vCPU-hours.", "These runs were for 4 cuts of its faces together."]}}